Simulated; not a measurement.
{"formula": "ZnGa3Al4", "space_group": "Pmna", "property": "Bader charges", "method": {"name": "r²SCAN, with Bader's analysis of the density", "program": "our DFT code", "known_error": "In our tests on over 100 crystals, our DFT code's and VASP's mean charges of an element differed by 0.01 e in the median, and by about 0.3 e at most, in perchlorates, where our DFT code's match a calculation with all the electrons."}, "notes": ["A Bader charge is not an oxidation state: in a salt it's usually smaller, and in an alloy it also counts how the atoms share the space.", "Our own script averages the atoms' charges, and gives any maximum of the density on a bond between two like atoms of a non-metal or metalloid to those atoms.", "Electrons between the atoms, as in an electride, count as an atom's unless the density has a maximum there."], "values": {"mean_charges_e": {"Zn": -0.2, "Ga": -0.47, "Al": 0.4}, "mean_basin_volumes_Å3": {"Zn": 15.9, "Ga": 18.5, "Al": 14.6}}, "structure": {"cell": {"a": 5.692, "b": 5.673, "c": 8.024}, "sites": [["Zn", "2a", 0, 0, 0], ["Ga", "2d", 0, 0.5, 0], ["Ga", "4g", 0.25, 0.242, 0.25], ["Al", "2b", 0.5, 0, 0], ["Al", "2c", 0.5, 0.5, 0], ["Al", "4g", 0.25, 0.7484, 0.25]], "relaxed_in": "r²SCAN", "starting_structure": "a calculated one from the Alexandria database"}, "ground_state": {"method": "r²SCAN", "program": "our DFT code", "energy_above_hull_meV_per_atom": 81, "magnetic_order": "none"}, "notes_on_the_results": {"notes": ["The remaining notes are on the crystal's structure and ground state.", "The crystal's relaxation began in space group P2/m with 16 atoms in the primitive cell, and ended within 0.03 Å of the higher symmetry of space group Pmna."]}, "run_times": {"this_property": ["Our DFT code, r²SCAN single point with Bader charges (16 atoms, 350 k-points): 14 s on 16 vCPUs (AMD EPYC)."]}}